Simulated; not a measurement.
{"formula": "TiTaAl2", "space_group": "P4/mmm", "property": "relaxed structure and formation energy", "method": {"name": "r²SCAN", "program": "dft", "known_error": "On alloys and other crystals with few anions or none in our tests, it missed measured formation enthalpies by 0.05 eV per atom and volumes by 1.5% on average. Its competing phases and elements may have used any of our builds. Put on one zero, their energies agreed within 0.13 meV per atom in nine of ten, but about one magnetic run in fifty ended in another state."}, "notes": ["A learned potential took the relaxation's first steps, and DFT finished it. No distortion of lower symmetry was looked for, except any that an order of spins or orbitals brings, so the crystal may be unstable against one.", "The values with spin–orbit coupling rest on a further run, with no atom moved. All the others leave it out.", "The hull is built from a list of measured and predicted phases of these elements, in the same method. Most of those were relaxed by a learned potential and then loosely by DFT, which in a few left the potential's cell as it was.", "In our tests the cohesive energies of 22 transition metals missed by 0.4 eV per atom on average, and a compound carries its elements' errors in proportion.", "The states at the Fermi level are averaged over about 0.1 eV.", "The formation energy is relative to ω-Ti (lower in r²SCAN than its usual form), bcc Ta and fcc Al.", "Our list of phases has no other structure of this formula, so none was compared."], "structure": {"cell": {"a": 3.982, "c": 4.087}, "sites": [["Ti", "1a", 0, 0, 0], ["Ta", "1c", 0.5, 0.5, 0], ["Al", "2e", 0, 0.5, 0.5]], "relaxed_in": "r²SCAN", "before_relaxation": {"source": "a calculated one from the Alexandria database", "space_group": "P4/mmm", "cell": {"a": 3.991, "c": 4.113}, "sites": [["Ti", "1a", 0, 0, 0], ["Ta", "1c", 0.5, 0.5, 0], ["Al", "2e", 0, 0.5, 0.5]]}}, "values": {"formation_energy_eV_per_atom": -0.369, "energy_above_hull_meV_per_atom": 32, "cohesive_energy_eV_per_atom": 5.32, "band_gap_eV": 0.0, "states_at_fermi_level_per_eV_per_atom": 0.53, "unenhanced_sommerfeld_coefficient_mJ_per_K2_per_mol_of_atoms": 1.24, "density_g_per_cm3": 7.25, "volume_Å3_per_atom": 16.2, "magnetic_order": "none", "formation_energy_with_spin_orbit_eV_per_atom": -0.366, "band_gap_with_spin_orbit_eV": 0.0, "states_at_fermi_level_with_spin_orbit_per_eV_per_atom": 0.53, "dimensions_of_bonding": 3, "is_polar": false, "nearest_neighbours_Å": {"Al–Al": 2.82, "Ti–Ta": 2.82}, "neighbours": {"Ti": "4 Ta at 2.82 Å and 8 Al at 2.85 Å [cuboctahedron]", "Ta": "4 Ti at 2.82 Å and 8 Al at 2.85 Å [cuboctahedron]", "Al": "4 Al at 2.82 Å, 4 Ti at 2.85 Å and 4 Ta at 2.85 Å [cuboctahedron]"}, "shortest_distances_of_other_pairs_Å": {"Ti–Ti": 3.98, "Ta–Ta": 3.98}, "lowest_mixture_of_other_formulas": [{"formula": "Ta2Al", "space_group": "P4_2/mnm", "share_of_atoms": 0.375, "formation_energy_eV_per_atom": -0.302, "structure_is_from": "the Materials Project"}, {"formula": "TiAl2", "space_group": "I4_1/amd", "share_of_atoms": 0.375, "formation_energy_eV_per_atom": -0.471, "structure_is_from": "the Materials Project"}, {"formula": "TiAl", "space_group": "P4/mmm", "share_of_atoms": 0.25, "formation_energy_eV_per_atom": -0.444, "structure_is_from": "the Materials Project"}], "energy_above_that_mixture_meV_per_atom": 32}, "notes_on_the_results": {"notes": ["The relaxed crystal is itself among the listed phases, one from Alexandria.", "No lower state came from starting with parallel or opposed spins."]}, "run_times": {"relaxation_and_ground_state": ["The learned potential PET-MAD, first guess at the structure, which DFT may not use (4 atoms): 9 s on 4 vCPUs (Intel Xeon).", "r²SCAN single point, 11 runs: from 6 s (4 atoms, 490 k-points, light settings) to 16 s (8 atoms, 250 k-points, spin-polarised, light settings) on 4 vCPUs (Intel Xeon), summing to 1.8 min.", "r²SCAN relaxation (4 atoms, 588 k-points, 4 steps): 10 s on 4 vCPUs (Intel Xeon).", "r²SCAN relaxation (4 atoms, 3,168 k-points, 5 steps): 10 s on 16 vCPUs (Intel Xeon).", "r²SCAN single point with band energies (4 atoms, 686 k-points, bands at 292 k-points): 11 s on 4 vCPUs (Intel Xeon).", "r²SCAN single point with density of states (4 atoms, 2,000 k-points): 18 s on 4 vCPUs (Intel Xeon).", "r²SCAN+SOC single point with density of states (4 atoms, 2,000 k-points): 7 s on 16 vCPUs (AMD EPYC).", "Together these used 15 vCPU-minutes."]}}